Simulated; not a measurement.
{"title": "Dissociative adsorption, on bare α-Al₂O₃(0001): Si₂H₆ dissociates at its bond to SiH₃", "sort": "dissociative adsorption", "process": "Steps of this sort occur in chemical vapour and atomic layer deposition. These molecules and this surface are one of many combinations that were calculated for comparison, and need not be a working process.", "equation": "Si₂H₆ → SiH₃* + SiH₃*", "notation": "A star marks what is bound to the surface. SiH₃ is silyl.", "surface": "bare α-Al₂O₃(0001)", "molecules": ["Si₂H₆, disilane"], "series": [{"series": "on several surfaces: Si₂H₆ dissociates at its bond to SiH₃", "what_changes": "the surface", "here": "bare α-Al₂O₃(0001)"}, {"series": "on bare α-Al₂O₃(0001): SiH₃L dissociates at its bond to L", "what_changes": "the ligand L", "here": "SiH₃"}], "method": {"slab": "The slab was cut from the bulk crystal, with 4 Al–O₃–Al layers, of which the lowest is held. Its back is bare and relaxed. The cell has r²SCAN+rVV10's own lattice constants. For this record DFT relaxed all but the 35 held atoms of the slab's 140 (Al₅₆O₈₄), in a periodic cell of 12.58 by 12.58 Å at 120° (1.37 nm²) that is 25 Å high. Any DFT that went into making the slab beforehand, as for its lattice constants, was done in our DFT code, another plane-wave PAW code.", "dft": "Plane-wave PAW DFT in VASP 6.6.1, with a cutoff of 500 eV, the Γ point alone, Gaussian smearing of 0.01 eV and a dipole correction. Each gas is one molecule in a box, at the same cutoff. The PAW datasets are VASP's Al, H_GW, O_GW_new and Si, whose projectors are applied in real space on slabs. Structures were converged on r²SCAN+rVV10's own forces, to 0.03 eV/Å unless a doubt says otherwise, by our optimiser, in which a learned potential only chooses the next point. Each energy is then a single point from a fresh start, with its total moment held at a whole number. Where a closed shell on a slab had orbitals that polarise easily, or a narrow gap, a start with opposed moments was tried too, and a triplet if that won, if the gap was narrow or, in r²SCAN+rVV10, if one atom had filled and empty levels close together. A molecule with a small gap was tried at other total moments. Other methods began from r²SCAN+rVV10's moments, and on a slab kept an open shell's total. The lowest state is given, and that search can miss a lower one. The values in HSE06-D3(BJ), rev-vdW-DF2 and RPBE are such single points on r²SCAN+rVV10's structures, and not those methods' own minima or saddles. RPBE has no dispersion term, so can put a state that dispersion binds, as it does a large adsorbed molecule, far too high. Short launches in RPBE start each run, seed its spins, and print the charges of r²SCAN+rVV10's orbitals, which they then hold still. Their energies and forces, of which VASP can warn, aren't used.", "search": "Paths were searched with the potential PET-MAD (PET-MAD-S 1.6, learned from r²SCAN without spin), with D3(BJ) added. From 3 choices of reacting atoms it relaxed 194 poses with the bonds half made, tried to climb from 18 of them to saddles, and drove the bonds from 20 other starts, and found 11 paths, repeats included. The choices were of these sorts: with the molecule's Si brought to an O atom bonded to three Al, and its Si to an Al atom bonded to three O, across the bond between those; with the molecule's Si brought to an O atom bonded to three Al, and its Si to an Al atom bonded to three O. A second learned potential made 133 further searches for saddles and relaxed 200 poses of the adsorbed gas. The path that is given began as the second potential's proposal. 5 of the lowest paths were then tried in DFT. The record gives one that runs downhill from the gas if there is one, and otherwise the lowest, preferring those without side reactions. Each saddle has a negative curvature in DFT, and was followed down on both sides. A lower path, or another reaction altogether, may exist. Any barrier between the gas and the path's start wasn't searched for in DFT.", "zero_point_terms": "They are harmonic, from the vibrations of 14 atoms at and around the reacting bonds, with all the others held. Each is for r²SCAN+rVV10's own states, and needn't suit a method whose value is between others. DFT's are from central differences of 0.03 Å, which soften the turning of an X–H, so that a free H₂'s or HF's reads up to about 200i cm⁻¹. "}, "known_errors": ["This sort of step missed our check against measurements. Against 2 measured activation energies of water's and methanol's sticking on Si(001), with zero-point terms added, r²SCAN+rVV10 was off by 0.45 eV on average (123% of their mean size), and too low in each. On the same structures the error was 0.27 eV (74%) in HSE06-D3(BJ), 0.33 eV (92%) in rev-vdW-DF2, 0.15 eV (40%) in RPBE. An apparent activation energy of sticking is only a rough measure of the saddle's energy from the gas. No precursor was checked. These checks, and any counts of repeated searches, are from calculations in our DFT code, another code. On our DFT code's structures for 81 cases, VASP's barriers and energies differed from that code's by a mean 0.016 eV in r²SCAN+rVV10 (1.4% of their mean size), by 0.009 eV or less in HSE06-D3(BJ) and RPBE (under 1%), and by 0.031 eV in rev-vdW-DF2 (3%). In the 38 quickest of 64 cases that were repeated whole, r²SCAN+rVV10's values differed by a median 0.013 eV (1%). But three of those searches ended with another path or site, and had values up to fourfold, or 1.5 eV, apart.", "In 97 random steps of this kind, searched with one potential, a second search with twice the tries found a path more than 0.1 eV lower, or one with no barrier, in 16, where barriers averaged 0.9 eV. Three slower ones hadn't ended, and neither search can find a mechanism that wasn't among its routes.", "In our DFT code, a finer k-mesh moved barriers and reaction energies by under 0.01 eV on average (under 1%), and by 0.17 eV at most.", "Energies are electronic ones, extrapolated to no smearing, with no zero-point, thermal or entropy terms and no spin–orbit coupling. They hold for this slab and coverage, and the slab's size wasn't varied for this case."], "doubts": ["Some of these results are doubtful; see the notes after them."], "reacting_bonds": {"site_and_mechanism": "with the molecule's Si brought to an O atom bonded to three Al, and its Si to an Al atom bonded to three O, across the bond between those", "bonds_to_form": ["Si141–O125", "Si145–Al138"], "bonds_to_break": ["Si141–Si145"], "bonds_free_to_break_or_stay": ["O125–Al138"]}, "outcome": "One saddle was found on the path.", "values": [{"quantity": "barrier", "definition": "The energy of the saddle less that of the path's start.", "eV": {"r²SCAN+rVV10": 0.84, "HSE06-D3(BJ)": 0.83, "rev-vdW-DF2": 0.8, "RPBE": 0.88}, "agreement": "The slab's 3 methods with dispersion span 0.04 eV, or 5% of r²SCAN+rVV10's value.", "zero_point_term_to_add_eV": {"r²SCAN+rVV10": -0.03}}, {"quantity": "saddle's energy from the gas", "definition": "The energy of the saddle less that of the reactants apart. It's negative where the saddle lies below the gas's level.", "eV": {"r²SCAN+rVV10": 0.01, "HSE06-D3(BJ)": -0.14, "rev-vdW-DF2": 0.03, "RPBE": 0.92}, "agreement": "The slab's 3 methods with dispersion lie on both sides of zero, and span 0.17 eV.", "zero_point_term_to_add_eV": {"r²SCAN+rVV10": 0.04}}, {"quantity": "reverse barrier", "definition": "The energy of the saddle less that of the path's end.", "eV": {"r²SCAN+rVV10": 1.08, "HSE06-D3(BJ)": 1.1, "rev-vdW-DF2": 1.08, "RPBE": 1.16}, "agreement": "The slab's 3 methods with dispersion span 0.02 eV, or 2% of r²SCAN+rVV10's value.", "zero_point_term_to_add_eV": {"r²SCAN+rVV10": -0.03}}, {"quantity": "largest rise", "definition": "Each method's own largest rise from one state to a later one, between the reactants and the products, among the states that it calculated. In r²SCAN+rVV10 it's from the path's start to the saddle.", "eV": {"r²SCAN+rVV10": 0.84, "HSE06-D3(BJ)": 0.83, "rev-vdW-DF2": 0.8, "RPBE": 0.92}, "agreement": "The slab's 3 methods with dispersion span 0.04 eV, or 5% of r²SCAN+rVV10's value.", "zero_point_term_to_add_eV": {"r²SCAN+rVV10": -0.03}}, {"quantity": "adsorption energy", "definition": "The energy of the path's start less that of the reactants apart. It's negative where the gas binds, before it reacts. Only places near the reacting sites were searched.", "eV": {"r²SCAN+rVV10": -0.83, "HSE06-D3(BJ)": -0.98, "rev-vdW-DF2": -0.77, "RPBE": 0.04}, "agreement": "The slab's 3 methods with dispersion agree on the sign, and span 0.21 eV, or 25% of r²SCAN+rVV10's value. RPBE, without dispersion, has the opposite sign to r²SCAN+rVV10.", "zero_point_term_to_add_eV": {"r²SCAN+rVV10": 0.08}}, {"quantity": "reaction energy", "definition": "The energy of the path's end less that of the reactants apart. It's negative where the step releases energy. The product is the minimum in which this path ends, and may not be the lowest.", "eV": {"r²SCAN+rVV10": -1.07, "HSE06-D3(BJ)": -1.25, "rev-vdW-DF2": -1.04, "RPBE": -0.24}, "agreement": "The slab's 3 methods with dispersion agree on the sign, and span 0.21 eV, or 20% of r²SCAN+rVV10's value. RPBE, without dispersion, has the same sign as r²SCAN+rVV10.", "zero_point_term_to_add_eV": {"r²SCAN+rVV10": 0.07}}, {"quantity": "reaction energy to the lowest product found", "definition": "The same equation's energy, to the lowest product of a separate search over sites and conformers, which a learned potential proposed and DFT relaxed. No path to that product was calculated. This case's series take this value. Its route or site, before it relaxed: with the molecule's Si brought to an O atom bonded to three Al, and its Si to an Al atom bonded to three O. In it O125 is bonded to Si141, Al138, Al111 and Al104; Al134 is bonded to O121, O113, O132 and Si145; Si141 is bonded to H143, H144, H142 and O125; Si145 is bonded to H146, H148, H147 and Al134. The surface has also rebuilt (O82–Al138, O89–Al138 and O97–Al138 formed), which the value includes.", "eV": {"r²SCAN+rVV10": -1.15, "HSE06-D3(BJ)": -1.37, "rev-vdW-DF2": -1.07, "RPBE": -0.23}, "agreement": "The slab's 3 methods with dispersion agree on the sign, and span 0.30 eV, or 26% of r²SCAN+rVV10's value. RPBE, without dispersion, has the same sign as r²SCAN+rVV10."}], "rate_constants": {"about": "log₁₀ of rates in s⁻¹ over one saddle at one site, by harmonic transition-state theory. Each takes its method's energies, and r²SCAN+rVV10's quantum vibrations of the atoms that the zero-point terms cover, with those under 50 cm⁻¹ raised to that. The spread is that of the methods with dispersion. It isn't the whole error, since tunnelling, other paths, anharmonic motion and the other atoms' entropy are left out. None is given where a barrier is too low for the theory, or from a molecule that the method binds by under 3kT. They haven't been checked against measurements, and aren't rates of growth or etching.", "tables": [{"of": "From the gas over the saddle. It's for a free site and an ideal gas at 1 Torr, and holds while adsorbed molecules mostly desorb again. None is given where they would mostly fill the site.", "rates": [{"celsius": 100, "log10_per_second": {"r²SCAN+rVV10": -0.2, "HSE06-D3(BJ)": null, "rev-vdW-DF2": -0.6, "RPBE": -12.6}}, {"celsius": 200, "log10_per_second": {"r²SCAN+rVV10": 0.0, "HSE06-D3(BJ)": 1.6, "rev-vdW-DF2": -0.3, "RPBE": -9.8}, "spread_in_decades": 1.9}, {"celsius": 300, "log10_per_second": {"r²SCAN+rVV10": 0.1, "HSE06-D3(BJ)": 1.4, "rev-vdW-DF2": -0.1, "RPBE": -7.9}, "spread_in_decades": 1.5}, {"celsius": 400, "log10_per_second": {"r²SCAN+rVV10": 0.2, "HSE06-D3(BJ)": 1.4, "rev-vdW-DF2": 0.0, "RPBE": -6.6}, "spread_in_decades": 1.4}]}, {"of": "From the path's start over the saddle. The molecule can desorb instead, so this doesn't rank gases by how readily they react.", "rates": [{"celsius": 100, "log10_per_second": {"r²SCAN+rVV10": 1.3, "HSE06-D3(BJ)": 1.5, "rev-vdW-DF2": 1.8, "RPBE": null}, "spread_in_decades": 0.5}, {"celsius": 200, "log10_per_second": {"r²SCAN+rVV10": 3.7, "HSE06-D3(BJ)": 3.8, "rev-vdW-DF2": 4.0, "RPBE": null}, "spread_in_decades": 0.3}, {"celsius": 300, "log10_per_second": {"r²SCAN+rVV10": 5.2, "HSE06-D3(BJ)": 5.3, "rev-vdW-DF2": 5.5, "RPBE": null}, "spread_in_decades": 0.3}, {"celsius": 400, "log10_per_second": {"r²SCAN+rVV10": 6.3, "HSE06-D3(BJ)": 6.3, "rev-vdW-DF2": 6.5, "RPBE": null}, "spread_in_decades": 0.2}]}, {"of": "Backwards from the path's end over the saddle.", "rates": [{"celsius": 100, "log10_per_second": {"r²SCAN+rVV10": -1.9, "HSE06-D3(BJ)": -2.3, "rev-vdW-DF2": -1.9, "RPBE": -3.0}, "spread_in_decades": 0.4}, {"celsius": 200, "log10_per_second": {"r²SCAN+rVV10": 1.1, "HSE06-D3(BJ)": 0.8, "rev-vdW-DF2": 1.1, "RPBE": 0.2}, "spread_in_decades": 0.3}, {"celsius": 300, "log10_per_second": {"r²SCAN+rVV10": 3.0, "HSE06-D3(BJ)": 2.8, "rev-vdW-DF2": 3.0, "RPBE": 2.3}, "spread_in_decades": 0.2}, {"celsius": 400, "log10_per_second": {"r²SCAN+rVV10": 4.4, "HSE06-D3(BJ)": 4.2, "rev-vdW-DF2": 4.4, "RPBE": 3.8}, "spread_in_decades": 0.2}]}]}, "notes": ["HSE06-D3(BJ)'s exact exchange is on VASP's coarser grid (PRECFOCK = Fast). "], "states": {"about": "All of these are r²SCAN+rVV10's, unless a key names another method. An atom's number is its place in the cell, and a bonded neighbour is any atom within about 1.3 times the sum of the covalent radii, which at a saddle can be a mere contact. Energies count from the surface before the step, with any arriving gas far away. An imaginary wavenumber is from DFT's curvature along a direction that the optimiser's model gave, so its size is roughly a lower limit. Stiff vibrations are the harmonic ones above 1300 cm⁻¹, of the atoms around the reacting bonds alone. A slab's gap and edges are those of the whole thin slab at its k-points, surface states and underside included, so they aren't the material's own. Where a molecule has no bound empty level, its LUMO is a state of its box. The dipole is the whole cell's, and is positive where its positive end is on top. Bader's charges are from VASP's smooth valence density, in basins that critic2 found, and in tests lay up to 0.23 e from those of our DFT code (about 6% of Si's, and 10% of H's). Bader's charges are left out where their basins were doubtful, and on a slab with covalent bonds between like atoms, where their signs can mislead. Hirshfeld's are on another scale, and are usually several times smaller. ", "in_order": [{"state": "the surface before the step", "is": "a minimum", "lengths_Å": {"O125–Al138": 1.69}, "bonded_neighbours_Å": {"O125": "Al138 1.69, Al111 1.80, Al104 1.89", "Al138": "O117 1.69, O129 1.69, O125 1.69, Al75 3.17"}, "bader_charges_e": {"O125": -1.64, "Al138": 2.45}, "hirshfeld_charges_e": {"O125": -0.35, "Al138": 0.66}, "gap_eV": {"r²SCAN+rVV10": 5.36, "HSE06-D3(BJ)": 6.16}, "band_edges_from_the_vacuum_eV": {"r²SCAN+rVV10": {"highest_filled": -6.7, "lowest_empty": -1.34}, "HSE06-D3(BJ)": {"highest_filled": -7.44, "lowest_empty": -1.28}}, "dipole_e_Å": -0.02}, {"state": "the arriving gas", "is": "a molecule of Si₂H₆", "lengths_Å": {"Si141–Si145": 2.33}, "stiff_vibrations_per_cm": [2206, 2213, 2216, 2217, 2226, 2227], "bonded_neighbours_Å": {"Si141": "H144 1.48, H143 1.48, H142 1.48, Si145 2.33", "Si145": "H146 1.48, H148 1.48, H147 1.48, Si141 2.33"}, "hirshfeld_charges_e": {"Si141": 0.22, "Si145": 0.22}, "homo_lumo_gap_eV": {"r²SCAN+rVV10": 7.19, "HSE06-D3(BJ)": 7.49}}, {"state": "the path's start", "is": "a minimum", "energy_eV": -0.83, "lengths_Å": {"Si141–O125": 3.53, "Si145–Al138": 3.0, "Si141–Si145": 2.34, "O125–Al138": 1.71}, "stiff_vibrations_per_cm": [2057, 2080, 2199, 2209, 2275, 2286], "bonded_neighbours_Å": {"O125": "Al138 1.71, Al111 1.80, Al104 1.90", "Al138": "O117 1.69, O129 1.70, O125 1.71, H147 1.96, Si145 3.00", "Si141": "H144 1.47, H143 1.49, H142 1.51, Si145 2.34", "Si145": "H148 1.47, H146 1.49, H147 1.52, Si141 2.34, Al138 3.00"}, "bader_charges_e": {"O125": -1.64, "Al138": 2.45, "Si141": 1.91, "Si145": 1.97, "sum over the atoms from the gas": 0.0}, "hirshfeld_charges_e": {"O125": -0.34, "Al138": 0.56, "Si141": 0.32, "Si145": 0.3}, "gap_eV": {"r²SCAN+rVV10": 4.52, "HSE06-D3(BJ)": 5.5}, "dipole_e_Å": 0.35, "other_bonds_since_the_reactants": "Al138–H147 and Al139–H142 formed"}, {"state": "the saddle", "is": "a saddle", "energy_eV": 0.01, "lengths_Å": {"Si141–O125": 2.08, "Si145–Al138": 2.64, "Si141–Si145": 2.38, "O125–Al138": 1.78}, "angles_deg": {"Si145–Si141–O125": 94, "Al138–O125–Si141": 97, "Si141–Si145–Al138": 70, "O125–Al138–Si145": 94}, "imaginary_wavenumber_per_cm": 223, "stiff_vibrations_per_cm": [1891, 2001, 2036, 2243, 2265, 2311], "bonded_neighbours_Å": {"O125": "Al138 1.78, Al111 1.90, Al104 2.09, Si141 2.08", "Al138": "O129 1.70, O117 1.70, O125 1.78, Si145 2.64", "Si141": "H144 1.47, H142 1.53, H143 1.54, O125 2.08, Si145 2.38", "Si145": "H148 1.48, H146 1.48, H147 1.52, Si141 2.38, Al138 2.64"}, "bader_charges_e": {"O125": -1.66, "Al138": 2.45, "Si141": 2.34, "Si145": 1.55, "sum over the atoms from the gas": 0.0}, "hirshfeld_charges_e": {"O125": -0.27, "Al138": 0.52, "Si141": 0.29, "Si145": 0.25}, "gap_eV": {"r²SCAN+rVV10": 4.28, "HSE06-D3(BJ)": 5.01}, "dipole_e_Å": 0.02, "other_bonds_since_the_reactants": "Al139–H142 formed"}, {"state": "the path's end", "is": "a minimum", "energy_eV": -1.07, "lengths_Å": {"Si141–O125": 1.67, "Si145–Al138": 2.47, "Si141–Si145": 3.35, "O125–Al138": 1.92}, "stiff_vibrations_per_cm": [1902, 2154, 2168, 2173, 2257, 2309], "bonded_neighbours_Å": {"O125": "Si141 1.67, Al138 1.92, Al111 1.98", "Al138": "O129 1.72, O117 1.73, O125 1.92, Si145 2.47", "Si141": "H144 1.47, H143 1.47, H142 1.54, O125 1.67, Al139 2.86", "Si145": "H146 1.49, H148 1.49, H147 1.50, Al138 2.47"}, "bader_charges_e": {"O125": -1.69, "Al138": 2.36, "Si141": 2.77, "Si145": 1.29, "sum over the atoms from the gas": 0.11}, "hirshfeld_charges_e": {"O125": -0.23, "Al138": 0.44, "Si141": 0.43, "Si145": 0.13}, "gap_eV": {"r²SCAN+rVV10": 4.52, "HSE06-D3(BJ)": 5.08}, "dipole_e_Å": -0.29, "other_bonds_since_the_reactants": "Al139–Si141 and Al139–H142 formed, and Al104–O125 parted"}]}, "structures": {"about": "Positions in Å of the reacting groups and the atoms that hold them, with the vacuum along +z. The slab is periodic in its plane, so two bonded atoms may be printed a cell apart. The minima and saddles are r²SCAN+rVV10's.", "the path's start": "Al104 10.77 2.07 11.45; Al111 8.09 1.56 11.73; O117 11.45 -1.11 12.61; O125 9.60 1.14 12.62; O129 8.60 -1.57 12.62; Al138 9.89 -0.51 12.92; Al139 8.98 4.15 12.91; Si141 10.07 3.00 15.59; H142 9.14 3.92 14.83; H143 9.86 3.49 16.97; H144 11.47 3.22 15.18; Si145 9.25 0.81 15.54; H146 9.27 0.30 16.93; H147 10.15 -0.19 14.83; H148 7.89 0.70 14.98", "the saddle": "Al104 10.81 2.10 11.41; Al111 8.09 1.56 11.74; O117 11.43 -1.09 12.61; O125 9.59 1.16 12.83; O129 8.59 -1.56 12.58; Al138 9.88 -0.57 13.07; Al139 8.98 4.10 12.95; Si141 9.81 1.75 14.81; H142 8.95 2.96 14.48; H143 9.54 2.03 16.30; H144 11.26 1.99 14.75; Si145 9.49 -0.45 15.68; H146 10.51 -0.50 16.74; H147 9.81 -1.65 14.80; H148 8.12 -0.68 16.16", "the path's end": "Al104 10.85 2.13 11.31; Al111 8.06 1.53 11.74; O117 11.38 -1.09 12.56; O125 9.50 1.10 13.03; O129 8.59 -1.57 12.58; Al138 9.88 -0.75 13.36; Al139 8.98 4.14 12.92; Si141 9.57 1.86 14.52; H142 9.16 3.34 14.56; H143 8.52 1.32 15.42; H144 10.92 1.88 15.09; Si145 9.89 -1.23 15.79; H146 10.57 -0.30 16.74; H147 10.57 -2.55 15.95; H148 8.51 -1.41 16.32"}, "notes_on_the_results": {"doubts": ["Another proposed path, which might be lower, came to nothing in DFT. It reacted in another way first."]}, "run_times": ["search for the step's paths with the learned potential PET-MAD and D3(BJ) (148 atoms): 7,468 s on 16 vCPUs (AMD EPYC).", "first guesses at the step's saddles with the learned potential PET-MAD and D3(BJ) (148 atoms): 506 s on 16 vCPUs (AMD EPYC).", "searches for saddles and their ends with a learned potential, and not DFT, 3 runs (148 atoms): 19 to 330 s each on one shared H100.", "turning groups about their bonds, with no energies: 3 s on 4 vCPUs (AMD EPYC).", "relaxations with a learned potential, and not DFT, 2 runs (148 atoms): 29 to 45 s each on one shared H100.", "checks of the proposed structures with the learned potential PET-MAD and D3(BJ), 2 runs (148 atoms): 18 to 853 s each on 8 vCPUs (AMD EPYC, Intel Xeon).", "r²SCAN+rVV10 relaxation in VASP, with the learned potential PET-MAD choosing the steps, 9 runs (140 to 148 atoms): 322 to 789 s each on 32 vCPUs (AMD EPYC, Intel Xeon).", "r²SCAN+rVV10 single point in VASP, after a rough start in RPBE, 12 runs (140 to 148 atoms): 246 to 409 s each on 32 vCPUs (AMD EPYC, Intel Xeon).", "r²SCAN+rVV10 relaxation of a molecule in VASP, with the learned potential PET-MAD choosing the steps (8 atoms): 144 s on 8 vCPUs (AMD EPYC).", "r²SCAN+rVV10 single point of a molecule in VASP, after a rough start in RPBE (8 atoms): 97 s on 8 vCPUs (AMD EPYC).", "r²SCAN+rVV10 search for saddles and their ends in VASP, with the learned potential PET-MAD choosing the steps (148 atoms): 31,259 s on 32 vCPUs (Intel Xeon).", "search for the lowest product with the learned potential PET-MAD and D3(BJ) (148 atoms): 561 s on 16 vCPUs (AMD EPYC).", "rev-vdW-DF2 single point in VASP, after a rough start in RPBE, 5 runs (140 to 148 atoms): 199 to 294 s each on 16 vCPUs (AMD EPYC).", "RPBE single point in VASP, after a rough start in RPBE, 5 runs (140 to 148 atoms): 173 to 228 s each on 16 vCPUs (AMD EPYC, Intel Xeon).", "HSE06-D3(BJ) single point in VASP, after a rough start in RPBE, 5 runs (140 to 148 atoms): 523 to 913 s each on 32 vCPUs (AMD EPYC, Intel Xeon).", "rev-vdW-DF2 single point of a molecule in VASP, after a rough start in RPBE (8 atoms): 43 s on 8 vCPUs (AMD EPYC).", "RPBE single point of a molecule in VASP, after a rough start in RPBE (8 atoms): 30 s on 8 vCPUs (Intel Xeon).", "HSE06-D3(BJ) single point of a molecule in VASP, after a rough start in RPBE (8 atoms): 29 s on 8 vCPUs (AMD EPYC).", "r²SCAN+rVV10 force constants by finite differences in VASP, 4 runs (140 to 148 atoms): 3,448 to 11,889 s each on 32 vCPUs (AMD EPYC, Intel Xeon).", "r²SCAN+rVV10 force constants by finite differences in VASP (8 atoms): 2,566 s on 8 vCPUs (Intel Xeon)."]}